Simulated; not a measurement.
{"material": "AlN with As on 2.08% of the anion sites, stress-free", "series": ["Wurtzites with 1 As on anion sites, in a cell of 48 formula units, stress-free: the host changes", "AlN with n As on anion sites, in a cell of 48 formula units, stress-free: the number n changes"], "method": "Plane-wave PAW DFT in our DFT code, with static nuclei, in a neutral periodic cell of 48 formula units, Al48N47As. Structures were searched with the learned potential PET-MAD, which also proposed the steps, and relaxed on r²SCAN+rVV10's forces at the k-point (¼, ¼, ¼). Values in r²SCAN, PBEsol and LDA are each relaxed again in that functional, on its own lattice, and HSE06's are single points on the r²SCAN+rVV10 structures. Energies, gaps and charges are taken on four k-points that include Γ, after a search for lower electronic states, which also tries spin in the main method, and in the others if the gap is narrow. A gap is between the last filled and the first empty level there, a defect's included. The smooth cutoff is centred at 570 eV, or 510 eV in HSE06. The cell's size and c/a are free, and it keeps its hexagonal shape. Coordinations are Hoppe's effective ones, with their weighted bond lengths. The dopants' and vacancies' sites aren't searched again in the reversed state, so it can differ in energy. Uniform reversal is a climbing elastic band on which the columns of atoms along c are held in step. The atoms are otherwise free. A barrier is its top over the starting state. That top wasn't tested for a second unstable direction, so a lower way may lie beside it. The polarisation is half the charge that a reversal moves along c, by Berry phases. Those phases, and the images' and the reversed state's energies, are at (¼, ¼, ¼). The steepest slope is the field along c at which the band's own path would run downhill throughout. Nothing is relaxed in a field, so it only estimates the intrinsic coercive field. Real films switch by nuclei and moving walls, at lower fields. The free path holds no atoms, and its barrier depends on the cell's size. It was searched with PET-MAD, on which its way between the saddles rests. The other methods have only the saddle that is highest in the main one.", "known_errors": ["The checks against measurements give mean differences, for r²SCAN+rVV10 unless another method is named. Our marks were set beforehand. A value's is in brackets, and changes between compositions or stresses have to be within 50% of their size, with 80% going the right way.", "The polarisation, against the remanent one of AlScN, AlBN, AlYN, AlGdN, GaScN and ZnMgO films: 7% off on 15 values (mark 10%); the changes are 37% off; 6 of 6 go the right way. This met our marks.", "The steepest slope of a uniform reversal's energy against its polarisation, in stress-free cells, against alloy films' coercive fields: 4.0 times as large on 9 values (mark 50%). This missed our marks. In clamped AlScN it's 6 times. Films switch by nuclei and moving walls.", "That slope's relative changes, against those of coercive fields: the changes are 39% off; 12 of 14 go the right way. This met our marks.", "Barriers have no measured values. Other dopants weren't checked, nor the effects of vacancies.", "VASP's r²SCAN+rVV10 differs by 1% on 6 barriers (of 228 meV per formula unit on average).", "In undoped crystals, on 24 barriers (of 409 meV per formula unit on average), the differences from the RPA are 3% for r²SCAN+rVV10, 4% for r²SCAN, 8% for PBEsol, 4% for LDA and 2% for HSE06.", "The free path is searched twice, the second time harder, and the lower sound one is kept. ", "Our DFT code warns that the Berry phases' mesh is coarse, but 2×2×4 k-points changed 7 polarisations by 0.2% at most.", "Another quasi-random arrangement of the dopants changed 12 uniform barriers by 4% on average, and 19 meV per formula unit at most."], "starting_state": {"r²SCAN+rVV10": {"a_A": 3.122, "c_A": 5.003, "c_over_a": 1.602, "mean_u": 0.3817, "least_and_most_buckling_of_a_column_A": [0.38, 0.62], "volume_per_cation_site_A3": 21.11, "by_element": {"Al": {"coordination": 3.9, "bond_A": 1.896, "bader_charge_e": 2.5}, "N": {"coordination": 4.0, "bond_A": 1.894, "bader_charge_e": -2.5}, "As": {"coordination": 4.0, "bond_A": 2.241, "bader_charge_e": -2.31}}}, "gap_eV": {"r²SCAN+rVV10": 3.77, "HSE06": 4.38}}, "uniform_reversal": {"by the layered hexagonal structure": {"motion": "Each buckled layer flattens, and buckles the other way.", "barrier_meV_per_formula_unit": {"r²SCAN+rVV10": 249.8, "r²SCAN": 259.2, "PBEsol": 216.6, "LDA": 215.9, "HSE06": 248.8}, "polarisation_uC_per_cm2": {"r²SCAN+rVV10": 133.1, "r²SCAN": 132.8, "PBEsol": 131.9, "LDA": 134.1}, "steepest_slope_as_a_field_there_and_back_MV_per_cm": {"r²SCAN+rVV10": [32.1, 32.1], "r²SCAN": [32.8, 32.8], "PBEsol": [28.1, 28.1], "LDA": [28.6, 28.6]}, "reversed_state's_energy_meV_per_formula_unit": {"r²SCAN+rVV10": 0.0, "r²SCAN": 0.0, "PBEsol": 0.0, "LDA": 0.0}, "r²SCAN+rVV10": {"anions'_mean_travel_against_the_cations_A": 1.184, "effective_charge_of_an_anion_over_that_travel_e": -2.96, "images": {"charge_switched_uC_per_cm2": [0.0, 8.3, 19.7, 36.8, 61.0, 93.1, 133.5, 175.0, 206.4, 229.9, 246.5, 257.9, 266.2], "energy_meV_per_formula_unit": [0.0, 18.6, 65.4, 134.1, 203.9, 245.8, 250.0, 244.7, 201.2, 132.2, 65.3, 18.5, 0.0], "largest_force_left_eV_per_A": 0.08}}, "top": {"r²SCAN+rVV10": {"a_A": 3.306, "c_A": 4.187, "c_over_a": 1.267, "mean_u": 0.5003, "least_and_most_buckling_of_a_column_A": [0.0, 0.0], "volume_per_cation_site_A3": 19.82, "by_element": {"Al": {"coordination": 4.6, "bond_A": 1.949, "bader_charge_e": 2.52}, "N": {"coordination": 4.6, "bond_A": 1.947, "bader_charge_e": -2.53}, "As": {"coordination": 5.0, "bond_A": 2.241, "bader_charge_e": -2.38}}}, "gap_eV": {"r²SCAN+rVV10": 3.53, "HSE06": 4.18}}}}, "lowest_free_path_found": {"search": "PET-MAD relaxed 10 paths, towards 1 reversed state. The one that was kept, by its r²SCAN+rVV10 top, began as the route by the layered hexagonal structure, taken by single columns. It has 22 high summits in PET-MAD, of which r²SCAN+rVV10 refined 1.", "barrier_meV_per_formula_unit": {"r²SCAN+rVV10": 88.3, "r²SCAN": 84.8, "PBEsol": 86.6, "LDA": 89.8, "HSE06": 85.8}, "r²SCAN+rVV10": {"barrier_eV_per_cell": 4.24, "barrier_over_the_lowest_uniform_one": 0.35, "columns_at_the_top": {"under a fifth of the way": 15, "on their way": 1, "over four fifths of the way": 8}}, "top": {"r²SCAN+rVV10": {"a_A": 3.133, "c_A": 5.062, "c_over_a": 1.616, "mean_u": 0.4612, "least_and_most_buckling_of_a_column_A": [-0.65, 0.63], "volume_per_cation_site_A3": 21.51, "by_element": {"Al": {"coordination": 3.9, "bond_A": 1.891, "bader_charge_e": 2.5}, "N": {"coordination": 4.0, "bond_A": 1.89, "bader_charge_e": -2.5}, "As": {"coordination": 4.0, "bond_A": 2.253, "bader_charge_e": -2.33}}}, "gap_eV": {"r²SCAN+rVV10": 3.46, "HSE06": 4.06}}}, "changes": {"from": "AlN, stress-free", "the barrier to uniform reversal by the layered hexagonal structure, in meV per formula unit": {"r²SCAN+rVV10": 23.6, "r²SCAN": 24.4, "PBEsol": 22.1, "LDA": 21.8, "HSE06": 25.2, "methods_agree_on_the_sign": "yes"}, "the barrier on the lowest free path found, in meV per formula unit": {"r²SCAN+rVV10": -6.7, "r²SCAN": -6.6, "PBEsol": -5.9, "LDA": -6.2, "HSE06": -6.2, "methods_agree_on_the_sign": "yes"}, "the polarisation that reverses by the layered hexagonal structure, in μC/cm²": {"r²SCAN+rVV10": -1.9, "r²SCAN": -1.9, "PBEsol": -1.9, "LDA": -1.9, "methods_agree_on_the_sign": "yes"}}, "r²SCAN+rVV10_structure_at_the_top_by_the_layered_hexagonal_structure": {"cell_A": [[9.918, 0.0, 0.0], [0.0, 11.452, 0.0], [0.0, 0.0, 8.375]], "fractional_positions": {"Al": "0.9989 0.0003 0.9704; 0.1667 0.2508 0.9704; 0.0015 0.1663 0.2248; 0.1667 0.4165 0.2222; 0.0014 0.9989 0.4703; 0.1667 0.2499 0.4703; 0.0016 0.1662 0.7158; 0.1667 0.4165 0.7185; 0.0037 0.5032 0.9704; 0.1667 0.7521 0.9704; 0.0019 0.6671 0.2214; 0.1667 0.9177 0.2182; 0.0022 0.5020 0.4703; 0.1667 0.7519 0.4703; 0.0019 0.6671 0.7193; 0.1667 0.9177 0.7225; 0.3345 0.0003 0.9704; 0.4750 0.2639 0.9702; 0.3318 0.1662 0.2248; 0.4984 0.4199 0.2249; 0.3319 0.9989 0.4703; 0.4928 0.2545 0.4705; 0.3317 0.1662 0.7158; 0.4984 0.4200 0.7158; 0.3296 0.5032 0.9703; 0.4977 0.7451 0.9703; 0.3314 0.6671 0.2214; 0.4979 0.9135 0.2246; 0.3311 0.5021 0.4703; 0.4986 0.7472 0.4703; 0.3314 0.6671 0.7193; 0.4979 0.9134 0.7161; 0.6667 0.9718 0.9702; 0.8583 0.2639 0.9702; 0.6667 0.1665 0.2442; 0.8349 0.4199 0.2248; 0.6667 0.9910 0.4705; 0.8405 0.2545 0.4705; 0.6667 0.1665 0.6968; 0.8349 0.4200 0.7158; 0.6667 0.4993 0.9704; 0.8356 0.7451 0.9703; 0.6667 0.6663 0.2201; 0.8354 0.9135 0.2246; 0.6667 0.5020 0.4703; 0.8348 0.7472 0.4703; 0.6667 0.6663 0.7206; 0.8355 0.9134 0.7161", "N": "0.9995 0.0000 0.2187; 0.1666 0.2506 0.2223; 0.0032 0.1639 0.4705; 0.1667 0.4163 0.4705; 0.9995 0.0000 0.7223; 0.1667 0.2506 0.7187; 0.0058 0.1672 0.9705; 0.1667 0.4165 0.9705; 0.0023 0.5016 0.2216; 0.1667 0.7519 0.2205; 0.0023 0.6674 0.4705; 0.1667 0.9173 0.4705; 0.0023 0.5016 0.7194; 0.1667 0.7519 0.7205; 0.0029 0.6672 0.9705; 0.1667 0.9180 0.9705; 0.3338 0.0000 0.2187; 0.4935 0.2544 0.2321; 0.3301 0.1638 0.4705; 0.4994 0.4226 0.4705; 0.3338 0.0000 0.7223; 0.4935 0.2544 0.7089; 0.3275 0.1671 0.9705; 0.4948 0.4235 0.9705; 0.3310 0.5016 0.2216; 0.4990 0.7470 0.2213; 0.3310 0.6674 0.4705; 0.4947 0.9130 0.4705; 0.3310 0.5016 0.7194; 0.4990 0.7470 0.7197; 0.3304 0.6672 0.9705; 0.4961 0.9088 0.9705; 0.6667 0.9916 0.2323; 0.8398 0.2544 0.2321; 0.6667 0.1662 0.4706; 0.8339 0.4226 0.4705; 0.6667 0.9915 0.7088; 0.8399 0.2544 0.7089; 0.8385 0.4235 0.9705; 0.6667 0.4999 0.2190; 0.8343 0.7470 0.2213; 0.6667 0.6671 0.4705; 0.8386 0.9130 0.4705; 0.6667 0.5000 0.7220; 0.8343 0.7470 0.7197; 0.6667 0.6661 0.9705; 0.8372 0.9088 0.9705", "As": "0.6666 0.1651 0.9706"}}, "run_times": ["one route's r²SCAN+rVV10 relaxations and elastic bands in our DFT code, with starts and steps from PET-MAD (96 atoms): 547 s on 8 vCPUs (AMD EPYC 9755).", "a search for paths with PET-MAD, and its r²SCAN+rVV10 saddles in our DFT code, 2 runs (96 atoms): 1,536 to 5,355 s each on 16 vCPUs (Intel Xeon 6975P-C, Intel Xeon Platinum 8488C).", "r²SCAN+rVV10 single points in our DFT code, with a search for lower electronic states and Bader charges (96 atoms): 448 s on 8 vCPUs (AMD EPYC 9755).", "the phases, bands and saddle relaxed again in r²SCAN, in our DFT code, with steps from PET-MAD (96 atoms): 562 s on 8 vCPUs (AMD EPYC 9755).", "r²SCAN single points in our DFT code, with a search for lower electronic states (96 atoms): 99 s on 8 vCPUs (AMD EPYC 9755).", "the phases, bands and saddle relaxed again in PBEsol, in our DFT code, with steps from PET-MAD (96 atoms): 324 s on 8 vCPUs (AMD EPYC 9755).", "PBEsol single points in our DFT code, with a search for lower electronic states (96 atoms): 62 s on 8 vCPUs (AMD EPYC 9755).", "the phases, bands and saddle relaxed again in LDA, in our DFT code, with steps from PET-MAD (96 atoms): 363 s on 8 vCPUs (AMD EPYC 9755).", "LDA single points in our DFT code, with a search for lower electronic states (96 atoms): 76 s on 8 vCPUs (AMD EPYC 9755).", "HSE06 single points in our DFT code, with a search for lower electronic states (96 atoms): 30 s on one H100.", "r²SCAN+rVV10 single points in our DFT code, with a search for lower electronic states and Berry phases (96 atoms): 133 s on 8 vCPUs (AMD EPYC 9755).", "r²SCAN single points in our DFT code, with a search for lower electronic states and Berry phases (96 atoms): 114 s on 8 vCPUs (AMD EPYC 9755).", "PBEsol single points in our DFT code, with a search for lower electronic states and Berry phases (96 atoms): 124 s on 8 vCPUs (AMD EPYC 9755).", "LDA single points in our DFT code, with a search for lower electronic states and Berry phases (96 atoms): 85 s on 8 vCPUs (AMD EPYC 9755)."]}